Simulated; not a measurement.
{"formula": "BaTm2ZnO5", "space_group": "Pnma", "property": "relaxed structure and ground state", "method": {"name": "r²SCANh", "program": "our DFT code", "in_general": "The crystal is relaxed with density functional theory in our DFT code, a plane-wave PAW code, using r²SCANh, a hybrid of r²SCAN with a tenth of exact exchange, with spin. DFT starts from a learned potential's guess (PET-MAD or PET-OMat) where that lies near the starting structure, and from the starting structure too where the guess goes far. A few collinear magnetic orders are tried wherever a moment survives, and the relaxation keeps the starting symmetry unless such an order lowers it. All this is at 0 K, for perfectly ordered crystals, without zero-point energy, spin–orbit coupling, a Hubbard U or long-range dispersion forces. Here r²SCAN relaxes each crystal first and searches its magnetic orders. r²SCANh then relaxes it again on a coarser k-mesh, and its energy is corrected to the usual mesh by the change that r²SCAN shows between the two. That leaves an error of about 2 meV per atom in an insulator, and up to 20 in a metal. Where both functionals give a crystal no moments and a gap of over 0.15 eV, and r²SCAN shows that the coarser mesh displaces its structure, that is corrected in the same way.", "caveats": ["Holding 4f in the core can leave false steps in formation energy against La and Lu, which keep it in the valence. We haven't measured them in r²SCANh. A frozen 4f shell overstates the lanthanides' contraction. In our r²SCAN tests against measured cells, insulators' volumes were typically 2% too large with Pr or Nd and 1 to 2% too small with Dy to Tm, against 0.5% too large with Y, La or Lu.", "Our PAW files hold the 4f electrons of Tm in the core, as those of a trivalent ion, so its 4f moments and levels are left out unless a method treats that shell by name."]}, "notes": ["Tm is calculated as trivalent, with its 4f electrons held in the core, so their moment and levels are left out. Its PAW file is pslibrary's, regenerated by Quantum ESPRESSO 7.5's atomic code with an added f projector that was set by agreement with VASP.", "Holding 4f in the core can leave false steps in formation energy against La and Lu, which keep it in the valence. We haven't measured them in r²SCANh. A frozen 4f shell overstates the lanthanides' contraction. In our r²SCAN tests against measured cells, insulators' volumes were typically 2% too large with Pr or Nd and 1 to 2% too small with Dy to Tm, against 0.5% too large with Y, La or Lu."], "structure": {"cell": {"a": 12.143, "b": 5.628, "c": 6.956}, "sites": [["Ba", "4c", 0.1009, 0.25, 0.078], ["Tm", "4c", 0.208, 0.25, 0.6212], ["Tm", "4c", 0.4257, 0.25, 0.9008], ["Zn", "4c", 0.3491, 0.25, 0.3091], ["O", "4c", 0.3978, 0.25, 0.5787], ["O", "8d", 0.066, 0.5006, 0.6637], ["O", "8d", 0.2247, 0.5003, 0.3615]], "relaxed_in": "r²SCANh", "starting_structure": "a measured one from the Crystallography Open Database", "before_relaxation": {"space_group": "Pnma", "cell": {"a": 12.254, "b": 5.678, "c": 7.019}, "sites": [["Ba", "4c", 0.1001, 0.25, 0.0765], ["Tm", "4c", 0.2065, 0.25, 0.6208], ["Tm", "4c", 0.4278, 0.25, 0.8963], ["Zn", "4c", 0.3445, 0.25, 0.3092], ["O", "4c", 0.4029, 0.25, 0.61], ["O", "8d", 0.0769, 0.526, 0.672], ["O", "8d", 0.231, 0.501, 0.367]]}}, "values": {"volume_Å3_per_atom": 13.21, "density_g_per_cm3": 8.67, "formation_energy_eV_per_atom": -3.25, "band_gap_eV": 4.55, "least_direct_gap_eV": 4.55, "magnetic_order_without_4f_moments": "none"}, "measured": ["Measured at an unlisted temperature: a = 12.254 Å, b = 5.678 Å and c = 7.019 Å (Kaduk et al., Journal of Research of the National Institute of Standards and Technology, 1999; COD 1521353). The relaxed volume is 2.7% smaller. In the measured cell, the relaxed fractional coordinates put every atom within 0.23 Å of its measured place."], "notes_on_the_results": {"notes": ["Relaxed BaTm₂ZnO₅: space group Pnma, 36 atoms in the primitive cell, 13.21 Å³ per atom, 8.67 g/cm³", "Neighbours: Ba has 11 O at 2.70 to 3.24 Å and 1 Zn at 3.16 Å. Tm1 and Tm2 have 7 O at 2.25 to 2.33 Å and 1 Zn at 2.77 to 2.99 Å. Zn has 5 O (1 at 1.97, 2 at 2.01 and 2 at 2.10 Å) and 2 Tm at 2.77 and 2.99 Å [ZnO₅ square pyramid]. O1 has 1 Zn at 1.97 Å, 2 Tm at 2.27 and 2.32 Å and 3 Ba (1 at 2.70 and 2 at 2.81 Å). O2 and O3 have 1 Zn at 2.01 to 2.10 Å, 3 Tm at 2.25 to 2.33 Å and 2 Ba at 2.85 to 3.24 Å. The shortest Tm–Tm distance is 3.28 Å, Ba–Tm 3.43 Å and Ba–Ba 3.89 Å.", "DFT ends in this structure both from the starting structure and from a learned potential's guess.", "Formation energy: −3.250 eV per atom, from bcc Ba (space group Im-3m), hcp Tm (space group P6_3/mmc, with weak ferromagnetic 5d moments in r²SCANh), hcp Zn (space group P6_3/mmc) and O₂ molecules.", "Magnetism: no moments. Tm's 4f moment is left out, since its 4f electrons are held in the core.", "r²SCAN had relaxed the crystal to 13.28 Å³ per atom.", "Band gap (r²SCANh): 4.55 eV, direct, at Γ. On this structure r²SCAN's gap is 3.70 eV, and direct."]}, "run_times": {"this_calculation": ["The learned potential PET-OMat, first guess at the structure, which DFT may not use (36 atoms): 8 s on 4 vCPUs (Intel Xeon).", "Our DFT code, r²SCAN single point, 4 runs (36 atoms): from 24 s (80 k-points) to 30 s (24 k-points, spin-polarised) on 16 vCPUs (Intel Xeon), summing to 1.8 min.", "Our DFT code, r²SCAN single point (36 atoms, 8 k-points): 12 s on 4 vCPUs (Intel Xeon).", "Our DFT code, r²SCAN relaxation, 2 runs (36 atoms): 17 s (24 k-points, 5 steps) and 20 s (18 k-points, 6 steps) on 16 vCPUs (Intel Xeon).", "Our DFT code, r²SCANh relaxation (36 atoms, 8 k-points, 6 steps): 6.8 min on 16 vCPUs (Intel Xeon).", "Our DFT code, r²SCAN single point with band energies (36 atoms, 24 k-points, bands at 60 k-points): 46 s on 16 vCPUs (AMD EPYC).", "Our DFT code, r²SCAN single point with band energies (36 atoms, 24 k-points, bands at 4 k-points): 28 s on 4 vCPUs (Intel Xeon).", "Our DFT code, r²SCANh single point with band energies (36 atoms, 18 k-points, bands at 1 k-point): 5.0 min on 16 vCPUs (Intel Xeon).", "Together these used 4.1 vCPU-hours."]}}